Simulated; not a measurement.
{"formula": "Ba4ZrTi3O12", "space_group": "R-3m", "property": "spin–orbit splittings at the band edges", "method": {"name": "r²SCAN with spin–orbit coupling", "program": "dft", "known_error": "In our tests on 11 semiconductors with no atom heavier than tellurium, r²SCAN's split-off energies were typically 5% under the measured ones (in Carrier and Wei, arXiv:cond-mat/0403409), while its gaps are usually too narrow, and its spin splittings have had only one test against measurement (Sakano et al., arXiv:1205.3005)."}, "notes": ["The bands, and so the gap, were made self-consistent with spin–orbit coupling, with no atom moved.", "The crystal has an inversion, which with time reversal keeps every level twofold, so no band's spins are split.", "The remaining notes are on the crystal's structure and ground state.", "The gap in r²SCAN is typically 20 to 30% too narrow, by our tests."], "values": {"r²SCAN_gap_without_the_coupling_eV": 2.55, "r²SCAN_gap_with_the_coupling_eV": 2.55, "valence_top_at": "Γ", "conduction_bottom_at": "Γ", "valence_spin_splitting_meV": 0, "valence_spin_splitting_coefficient_α_eV_Å": 0, "conduction_spin_splitting_meV": 0, "conduction_spin_splitting_coefficient_α_eV_Å": 0}, "structure": {"cell": {"a": 5.836, "c": 28.728}, "sites": [["Ba", "6c", 0, 0, 0.1321], ["Ba", "6c", 0, 0, 0.28], ["Zr", "3a", 0, 0, 0], ["Ti", "3b", 0, 0, 0.5], ["Ti", "6c", 0, 0, 0.4076], ["O", "18h", 0.1496, 0.8504, 0.4568], ["O", "18h", 0.1633, 0.8367, 0.6249]], "relaxed_in": "r²SCAN", "starting_structure": "a calculated one from the Open Quantum Materials Database"}, "ground_state": {"method": "r²SCAN", "program": "dft", "energy_above_hull_meV_per_atom": 25, "magnetic_order": "none"}, "notes_on_the_results": {"notes": ["Without the coupling, neither edge is a threefold level that lies clear of the other bands, so no split-off energy is given."]}, "run_times": {"this_property": ["r²SCAN+SOC single point with band energies (20 atoms, 32 k-points, with a search for the band edges over many further k-points): 12 s on 16 vCPUs (AMD EPYC)."]}}